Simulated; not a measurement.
{"material": "amorphous Si₀.₆Al₀.₄O₁.₁N₀.₄₇ on 4H-SiC", "family": "amorphous insulators on GaN and silicon carbide", "design": {"channel": "4H-SiC", "host": "Si", "guest": "Al", "share": 0.4, "nitrogen": 0.3}, "what": "one periodic stack of amorphous Si₀.₆Al₀.₄O₁.₁N₀.₄₇ and 4H-SiC(0001), with two interfaces", "formula": "Al18C120H24N24O57Si147", "method": "Quenched from the melt with the learned potential PET-MAD, and partly relaxed in r²SCAN with the channel's inner planes held. The barriers use this stack's line-up, HSE06 edges for the channel, and dielectric-dependent PBE0 edges for the vibrating glass. The channel is two mirrored halves, whose backs are capped with hydrogen and face each other across a gap.", "check_against_measurements": {"summary": "Barriers for holes were compared with 18 photoemission values from three groups, mostly of simple oxides on GaN. A change of insulator within one group's values was 0.63 eV off, against 1.03 eV for predicting no change, but among the metal oxides alone it was hardly better than predicting no change. Barriers for electrons failed the same check (1.6 eV off, no better than no change), and oxynitrides, the interface's own dipole and the other properties are unchecked.", "properties": {"barrier for holes": {"bar": "missed, with an error in a change of 0.63 eV, where 0.5 was allowed and predicting no change gives 1.03", "least_change_taken_as_resolved": "0.65 eV"}}, "failed": {"barrier for electrons": "an error in a change of 1.63 eV, against a bar of 0.50 and 1.60 for predicting no change"}}, "known_limit": "Against 12 measured cases on GaN and SiC, ten of this method's conduction edges were within about 0.8 eV, as often high as low. MgO's was about 3 eV too low, and that of an oxide of Al and Ti 1.5 eV too high. So a change in the barrier for electrons between insulators was no better than predicting none.", "caveats": ["By our own rule, a cell is partly crystallised if its cations' strongest Bragg peak is over half a perfect crystal's. Glassy ones have 0.15 to 0.4 of it, and some lie between.", "The hybrid's gaps of these glasses can miss those of real films by about 2 eV either way. Silica's is 9.9 eV against a measured 8.9 (Afanas'ev and Stesmans, 2000), and MgO's barriers on GaN are 2.3 eV for holes and 0.1 for electrons, against a measured 1.2 and 2.8 (Supardan and colleagues, 2019)."], "against_photoemission": "This very pair wasn't compared. In the check's SiO₂ on 4H-SiC, the insulator's conduction edge over the channel's valence edge is 0.13 eV above one group's measured value, and the barrier for holes is 0.88 eV above one group's measured value. Nitrogen moves the valence edge, and this design may miss by another amount.", "quench_ps": 13.8, "partly_crystallised": false, "strongest_bragg_peak_of_the_cations": 0.228, "barriers_ev": {"electrons": 1.318, "holes": 1.828}, "r2scan_gap_at_one_k_point_ev": 1.954, "largest_force_left_ev_angstrom": 0.065, "structure_from_learned_potential": {"lattice_angstrom": [[9.228, 5.328, 0.0], [-9.228, 5.328, 0.0], [0.0, 0.0, 46.789]], "sites_fractional": [["Si", 0.001, 0.5034, 0.5851], ["Si", 0.1699, 0.8392, 0.589], ["Si", 0.0013, 0.0036, 0.5854], ["Si", 0.1617, 0.3349, 0.5855], ["Si", 0.3292, 0.6724, 0.5852], ["Si", 0.3338, 0.1715, 0.585], ["Si", 0.4958, 0.5022, 0.5876], ["Si", 0.6753, 0.8377, 0.5863], ["Si", 0.5004, 0.0109, 0.5861], ["Si", 0.6712, 0.3375, 0.5847], ["Si", 0.8322, 0.6658, 0.5857], ["Si", 0.8354, 0.1663, 0.5859], ["C", 0.1656, 0.6719, 0.5721], ["C", 0.3337, 0.004, 0.5721], ["C", 0.1688, 0.1725, 0.572], ["C", 0.3311, 0.5037, 0.5733], ["C", 0.5028, 0.8398, 0.5751], ["C", 0.5027, 0.3389, 0.5733], ["C", 0.6645, 0.666, 0.573], ["C", 0.8347, 0.0014, 0.5711], ["C", 0.6682, 0.1698, 0.5724], ["C", 0.8344, 0.5021, 0.5713], ["C", 0.0003, 0.834, 0.5738], ["C", 0.9992, 0.3357, 0.5716], ["Si", 0.1662, 0.6679, 0.532], ["Si", 0.333, 0.0001, 0.532], ["Si", 0.1668, 0.1677, 0.5318], ["Si", 0.3326, 0.5003, 0.5322], ["Si", 0.5006, 0.835, 0.5326], ["Si", 0.5007, 0.3346, 0.5322], ["Si", 0.6663, 0.6663, 0.5323], ["Si", 0.8335, 0.0, 0.5316], ["Si", 0.6668, 0.167, 0.5318], ["Si", 0.8336, 0.5002, 0.5314], ["Si", 0.0003, 0.8332, 0.5327], ["Si", 0.9999, 0.3335, 0.5317], ["C", 0.1667, 0.5, 0.5185], ["C", 0.3333, 0.8333, 0.5185], ["C", 0.1667, 1.0, 0.5185], ["C", 0.3333, 0.3333, 0.5185], ["C", 0.5, 0.6667, 0.5185], ["C", 0.5, 0.1667, 0.5185], ["C", 0.6667, 0.5, 0.5185], ["C", 0.8333, 0.8333, 0.5185], ["C", 0.6667, 1.0, 0.5185], ["C", 0.8333, 0.3333, 0.5185], ["C", 0.0, 0.6667, 0.5185], ["C", 0.0, 0.1667, 0.5185], ["Si", 0.1667, 0.5, 0.4781], ["Si", 0.3333, 0.8333, 0.4781], ["Si", 0.1667, 1.0, 0.4781], ["Si", 0.3333, 0.3333, 0.4781], ["Si", 0.5, 0.6667, 0.4781], ["Si", 0.5, 0.1667, 0.4781], ["Si", 0.6667, 0.5, 0.4781], ["Si", 0.8333, 0.8333, 0.4781], ["Si", 0.6667, 1.0, 0.4781], ["Si", 0.8333, 0.3333, 0.4781], ["Si", 0.0, 0.6667, 0.4781], ["Si", 0.0, 0.1667, 0.4781], ["C", 0.1667, 0.6667, 0.4646], ["C", 0.3333, 0.0, 0.4646], ["C", 0.1667, 0.1667, 0.4646], ["C", 0.3333, 0.5, 0.4646], ["C", 0.5, 0.8333, 0.4646], ["C", 0.5, 0.3333, 0.4646], ["C", 0.6667, 0.6667, 0.4646], ["C", 0.8333, 0.0, 0.4646], ["C", 0.6667, 0.1667, 0.4646], ["C", 0.8333, 0.5, 0.4646], ["C", 0.0, 0.8333, 0.4646], ["C", 0.0, 0.3333, 0.4646], ["Si", 0.1667, 0.6667, 0.4242], ["Si", 0.3333, 0.0, 0.4242], ["Si", 0.1667, 0.1667, 0.4242], ["Si", 0.3333, 0.5, 0.4242], ["Si", 0.5, 0.8333, 0.4242], ["Si", 0.5, 0.3333, 0.4242], ["Si", 0.6667, 0.6667, 0.4242], ["Si", 0.8333, 0.0, 0.4242], ["Si", 0.6667, 0.1667, 0.4242], ["Si", 0.8333, 0.5, 0.4242], ["Si", 0.0, 0.8333, 0.4242], ["Si", 0.0, 0.3333, 0.4242], ["C", 1.0, 0.5, 0.4109], ["C", 0.1667, 0.8333, 0.4109], ["C", 0.0, 0.0, 0.4109], ["C", 0.1667, 0.3333, 0.4109], ["C", 0.3333, 0.6667, 0.4109], ["C", 0.3333, 0.1667, 0.4109], ["C", 0.5, 0.5, 0.4109], ["C", 0.6667, 0.8333, 0.4109], ["C", 0.5, 1.0, 0.4109], ["C", 0.6667, 0.3333, 0.4109], ["C", 0.8333, 0.6667, 0.4109], ["C", 0.8333, 0.1667, 0.4109], ["Si", 1.0, 0.5, 0.3704], ["Si", 0.1667, 0.8333, 0.3704], ["Si", 0.0, 0.0, 0.3704], ["Si", 0.1667, 0.3333, 0.3704], ["Si", 0.3333, 0.6667, 0.3704], ["Si", 0.3333, 0.1667, 0.3704], ["Si", 0.5, 0.5, 0.3704], ["Si", 0.6667, 0.8333, 0.3704], ["Si", 0.5, 1.0, 0.3704], ["Si", 0.6667, 0.3333, 0.3704], ["Si", 0.8333, 0.6667, 0.3704], ["Si", 0.8333, 0.1667, 0.3704], ["C", 0.1667, 0.6667, 0.357], ["C", 0.3333, 0.0, 0.357], ["C", 0.1667, 0.1667, 0.357], ["C", 0.3333, 0.5, 0.357], ["C", 0.5, 0.8333, 0.357], ["C", 0.5, 0.3333, 0.357], ["C", 0.6667, 0.6667, 0.357], ["C", 0.8333, 0.0, 0.357], ["C", 0.6667, 0.1667, 0.357], ["C", 0.8333, 0.5, 0.357], ["C", 0.0, 0.8333, 0.357], ["C", 0.0, 0.3333, 0.357], ["H", 0.1667, 0.6667, 0.3341], ["H", 0.3333, 0.0, 0.3341], ["H", 0.1667, 0.1667, 0.3341], ["H", 0.3333, 0.5, 0.3341], ["H", 0.5, 0.8333, 0.3341], ["H", 0.5, 0.3333, 0.3341], ["H", 0.6667, 0.6667, 0.3341], ["H", 0.8333, 0.0, 0.3341], ["H", 0.6667, 0.1667, 0.3341], ["H", 0.8333, 0.5, 0.3341], ["H", 0.0, 0.8333, 0.3341], ["H", 0.0, 0.3333, 0.3341], ["Si", 0.0091, 0.5029, 0.9999], ["Si", 0.1652, 0.8329, 0.9982], ["Si", 0.0051, 0.0025, 0.9999], ["Si", 0.1718, 0.3393, 0.0023], ["Si", 0.3372, 0.6728, 0.0029], ["Si", 0.3384, 0.1719, 0.0006], ["Si", 0.5023, 0.5032, 0.0006], ["Si", 0.6632, 0.8356, 0.0004], ["Si", 0.4984, 0.0021, 0.9977], ["Si", 0.6741, 0.3407, 0.9968], ["Si", 0.8332, 0.6721, 0.0001], ["Si", 0.8393, 0.1665, 0.0001], ["C", 0.1684, 0.6706, 0.0141], ["C", 0.3332, 0.002, 0.0123], ["C", 0.1697, 0.17, 0.0131], ["C", 0.3377, 0.5041, 0.0149], ["C", 0.502, 0.8407, 0.0144], ["C", 0.5059, 0.337, 0.0129], ["C", 0.6658, 0.6699, 0.0141], ["C", 0.8356, 0.998, 0.0132], ["C", 0.6691, 0.1703, 0.0108], ["C", 0.8391, 0.5045, 0.0118], ["C", 0.0017, 0.8359, 0.0131], ["C", 0.0026, 0.335, 0.0143], ["Si", 0.1664, 0.6676, 0.054], ["Si", 0.3334, 0.9999, 0.0532], ["Si", 0.1669, 0.1668, 0.054], ["Si", 0.3345, 0.5008, 0.0546], ["Si", 0.5005, 0.8352, 0.0542], ["Si", 0.5017, 0.3339, 0.0536], ["Si", 0.6663, 0.6674, 0.054], ["Si", 0.8336, 0.999, 0.0538], ["Si", 0.6666, 0.1676, 0.0526], ["Si", 0.8342, 0.5004, 0.0531], ["Si", 0.0002, 0.8336, 0.0536], ["Si", 0.0001, 0.3338, 0.0542], ["C", 0.1667, 0.5, 0.0672], ["C", 0.3333, 0.8333, 0.0672], ["C", 0.1667, 1.0, 0.0672], ["C", 0.3333, 0.3333, 0.0672], ["C", 0.5, 0.6667, 0.0672], ["C", 0.5, 0.1667, 0.0672], ["C", 0.6667, 0.5, 0.0672], ["C", 0.8333, 0.8333, 0.0672], ["C", 0.6667, 1.0, 0.0672], ["C", 0.8333, 0.3333, 0.0672], ["C", 0.0, 0.6667, 0.0672], ["C", 0.0, 0.1667, 0.0672], ["Si", 0.1667, 0.5, 0.1076], ["Si", 0.3333, 0.8333, 0.1076], ["Si", 0.1667, 1.0, 0.1076], ["Si", 0.3333, 0.3333, 0.1076], ["Si", 0.5, 0.6667, 0.1076], ["Si", 0.5, 0.1667, 0.1076], ["Si", 0.6667, 0.5, 0.1076], ["Si", 0.8333, 0.8333, 0.1076], ["Si", 0.6667, 1.0, 0.1076], ["Si", 0.8333, 0.3333, 0.1076], ["Si", 0.0, 0.6667, 0.1076], ["Si", 0.0, 0.1667, 0.1076], ["C", 0.1667, 0.6667, 0.1211], ["C", 0.3333, 0.0, 0.1211], ["C", 0.1667, 0.1667, 0.1211], ["C", 0.3333, 0.5, 0.1211], ["C", 0.5, 0.8333, 0.1211], ["C", 0.5, 0.3333, 0.1211], ["C", 0.6667, 0.6667, 0.1211], ["C", 0.8333, 0.0, 0.1211], ["C", 0.6667, 0.1667, 0.1211], ["C", 0.8333, 0.5, 0.1211], ["C", 0.0, 0.8333, 0.1211], ["C", 0.0, 0.3333, 0.1211], ["Si", 0.1667, 0.6667, 0.1614], ["Si", 0.3333, 0.0, 0.1614], ["Si", 0.1667, 0.1667, 0.1614], ["Si", 0.3333, 0.5, 0.1614], ["Si", 0.5, 0.8333, 0.1614], ["Si", 0.5, 0.3333, 0.1614], ["Si", 0.6667, 0.6667, 0.1614], ["Si", 0.8333, 0.0, 0.1614], ["Si", 0.6667, 0.1667, 0.1614], ["Si", 0.8333, 0.5, 0.1614], ["Si", 0.0, 0.8333, 0.1614], ["Si", 0.0, 0.3333, 0.1614], ["C", 1.0, 0.5, 0.1748], ["C", 0.1667, 0.8333, 0.1748], ["C", 0.0, 0.0, 0.1748], ["C", 0.1667, 0.3333, 0.1748], ["C", 0.3333, 0.6667, 0.1748], ["C", 0.3333, 0.1667, 0.1748], ["C", 0.5, 0.5, 0.1748], ["C", 0.6667, 0.8333, 0.1748], ["C", 0.5, 1.0, 0.1748], ["C", 0.6667, 0.3333, 0.1748], ["C", 0.8333, 0.6667, 0.1748], ["C", 0.8333, 0.1667, 0.1748], ["Si", 1.0, 0.5, 0.2153], ["Si", 0.1667, 0.8333, 0.2153], ["Si", 0.0, 0.0, 0.2153], ["Si", 0.1667, 0.3333, 0.2153], ["Si", 0.3333, 0.6667, 0.2153], ["Si", 0.3333, 0.1667, 0.2153], ["Si", 0.5, 0.5, 0.2153], ["Si", 0.6667, 0.8333, 0.2153], ["Si", 0.5, 1.0, 0.2153], ["Si", 0.6667, 0.3333, 0.2153], ["Si", 0.8333, 0.6667, 0.2153], ["Si", 0.8333, 0.1667, 0.2153], ["C", 0.1667, 0.6667, 0.2287], ["C", 0.3333, 0.0, 0.2287], ["C", 0.1667, 0.1667, 0.2287], ["C", 0.3333, 0.5, 0.2287], ["C", 0.5, 0.8333, 0.2287], ["C", 0.5, 0.3333, 0.2287], ["C", 0.6667, 0.6667, 0.2287], ["C", 0.8333, 0.0, 0.2287], ["C", 0.6667, 0.1667, 0.2287], ["C", 0.8333, 0.5, 0.2287], ["C", 0.0, 0.8333, 0.2287], ["C", 0.0, 0.3333, 0.2287], ["H", 0.1667, 0.6667, 0.2516], ["H", 0.3333, 0.0, 0.2516], ["H", 0.1667, 0.1667, 0.2516], ["H", 0.3333, 0.5, 0.2516], ["H", 0.5, 0.8333, 0.2516], ["H", 0.5, 0.3333, 0.2516], ["H", 0.6667, 0.6667, 0.2516], ["H", 0.8333, 0.0, 0.2516], ["H", 0.6667, 0.1667, 0.2516], ["H", 0.8333, 0.5, 0.2516], ["H", 0.0, 0.8333, 0.2516], ["H", 0.0, 0.3333, 0.2516], ["N", 0.6783, 0.5649, 0.9133], ["O", 0.6016, 0.6595, 0.6654], ["Al", 0.8897, 0.8401, 0.9425], ["O", 0.4356, 0.3804, 0.6758], ["Si", 0.6656, 0.608, 0.8782], ["N", 0.8091, 0.6759, 0.964], ["N", 0.8455, 0.3992, 0.7239], ["Al", 0.2471, 0.1267, 0.8866], ["O", 0.2233, 0.7553, 0.9086], ["N", 0.2708, 0.7623, 0.6793], ["Si", 0.4293, 0.3594, 0.7104], ["N", 0.7825, 0.9509, 0.6759], ["O", 0.8007, 0.5583, 0.8686], ["Si", 0.3313, 0.0299, 0.6358], ["Si", 0.4242, 0.9819, 0.7849], ["Al", 0.1272, 0.471, 0.6414], ["O", 0.0345, 0.4451, 0.6775], ["O", 0.8572, 0.4557, 0.9143], ["N", 0.4533, 0.8527, 0.7944], ["Al", 0.1018, 0.2313, 0.7095], ["O", 0.0087, 0.0245, 0.619], ["Al", 0.87, 0.118, 0.9317], ["N", 0.113, 0.2382, 0.8134], ["O", 0.1802, 0.4285, 0.7207], ["O", 0.0351, 0.5442, 0.859], ["N", 0.4803, 0.9817, 0.9602], ["N", 0.9649, 0.7787, 0.9107], ["Si", 0.1823, 0.8413, 0.7656], ["O", 0.751, 0.7758, 0.8709], ["O", 0.9472, 0.9241, 0.7156], ["O", 0.023, 0.0046, 0.9635], ["O", 0.3367, 0.1764, 0.9649], ["O", 0.5259, 0.8527, 0.6528], ["O", 0.1385, 0.332, 0.6216], ["Si", 0.9049, 0.2977, 0.7422], ["O", 0.4639, 0.515, 0.7251], ["O", 0.3153, 0.0269, 0.6697], ["N", 0.2005, 0.51, 0.8172], ["O", 0.9922, 0.8625, 0.6647], ["O", 0.3171, 0.647, 0.8686], ["Si", 0.8567, 0.3767, 0.6868], ["O", 0.5332, 0.1607, 0.7865], ["Al", 0.9932, 0.1536, 0.6384], ["Al", 0.6902, 0.1748, 0.6383], ["O", 0.3413, 0.1713, 0.62], ["O", 0.8211, 0.6318, 0.6205], ["O", 0.5147, 0.5018, 0.9652], ["Al", 0.3994, 0.8683, 0.714], ["N", 0.0641, 0.0565, 0.8694], ["Si", 0.0226, 0.3414, 0.8061], ["N", 0.3416, 0.6709, 0.9663], ["Al", 0.1487, 0.84, 0.9262], ["O", 0.0477, 0.5002, 0.9654], ["Si", 0.3597, 0.7279, 0.6532], ["Si", 0.7474, 0.0701, 0.6967], ["O", 0.476, 0.7835, 0.9169], ["Al", 0.9129, 0.9054, 0.8868], ["Si", 0.452, 0.5129, 0.6565], ["Si", 0.662, 0.5242, 0.9495], ["O", 0.3329, 0.5302, 0.7718], ["O", 0.0732, 0.7629, 0.7069], ["Al", 0.8574, 0.4491, 0.8451], ["N", 0.2019, 0.8651, 0.6247], ["Al", 0.2856, 0.3968, 0.7995], ["O", 0.8903, 0.3264, 0.8263], ["Si", 0.1709, 0.5167, 0.8533], ["O", 0.1484, 0.8242, 0.9638], ["Al", 0.4847, 0.3608, 0.8409], ["Si", 0.585, 0.3266, 0.7937], ["Si", 0.4859, 0.825, 0.9509], ["Si", 0.1796, 0.3475, 0.9032], ["Si", 0.9538, 0.9695, 0.6814], ["N", 0.9952, 0.5063, 0.6221], ["O", 0.5732, 0.3549, 0.7209], ["N", 0.743, 0.205, 0.6759], ["Si", 0.8444, 0.5053, 0.6341], ["O", 0.3028, 0.6663, 0.6203], ["O", 0.6514, 0.3679, 0.8276], ["O", 0.0582, 0.2128, 0.9235], ["N", 0.2251, 0.5089, 0.9183], ["Si", 0.3375, 0.5376, 0.7372], ["O", 0.1939, 0.3624, 0.9672], ["Al", 0.4227, 0.1013, 0.939], ["N", 0.0595, 0.1516, 0.6744], ["O", 0.8457, 0.9468, 0.9195], ["Si", 0.8537, 0.5972, 0.904], ["N", 0.8979, 0.1711, 0.72], ["O", 0.5524, 0.2233, 0.9145], ["O", 0.699, 0.3441, 0.6214], ["O", 0.3451, 0.6832, 0.7249], ["O", 0.4465, 0.3646, 0.8028], ["O", 0.5869, 0.9766, 0.7112], ["O", 0.8607, 0.1578, 0.9669], ["O", 0.3161, 0.2221, 0.8527], ["Si", 0.1995, 0.5125, 0.9537], ["O", 0.2695, 0.2422, 0.7214], ["Al", 0.1894, 0.1564, 0.9408], ["O", 0.156, 0.6831, 0.7735], ["Si", 0.7176, 0.301, 0.9271], ["N", 0.8335, 0.1585, 0.6219], ["O", 0.6965, 0.4353, 0.7706], ["O", 0.4721, 0.4912, 0.6224], ["O", 0.772, 0.191, 0.9183], ["N", 0.1457, 0.3515, 0.8678], ["Si", 0.1343, 0.205, 0.848], ["Al", 0.1479, 0.8461, 0.6718], ["Al", 0.205, 0.575, 0.6956], ["O", 0.804, 0.633, 0.7295], ["O", 0.8226, 0.4882, 0.6684], ["O", 0.7012, 0.8295, 0.6202], ["N", 0.2464, 0.0339, 0.9191], ["O", 0.5046, 0.0541, 0.6226], ["N", 0.3111, 0.5498, 0.664], ["N", 0.6802, 0.3681, 0.9595], ["Al", 0.2949, 0.6759, 0.7921], ["O", 0.6374, 0.8392, 0.9652], ["N", 0.9824, 0.3397, 0.7725], ["Si", 0.6629, 0.8236, 0.6539], ["O", 0.2953, 0.2891, 0.909], ["Si", 0.7308, 0.4614, 0.7357], ["Si", 0.9604, 0.7852, 0.7259], ["Si", 0.3153, 0.68, 0.9023], ["O", 0.3354, 0.9259, 0.7446], ["O", 0.5243, 0.5106, 0.8603], ["O", 0.0334, 0.8346, 0.7575], ["O", 0.2622, 0.9605, 0.7914]]}, "structure_after_r2scan": {"lattice_angstrom": [[9.228, 5.328, 0.0], [-9.228, 5.328, 0.0], [0.0, 0.0, 46.789]], "sites_fractional": [["Si", 0.9989, 0.4995, 0.585], ["Si", 0.1683, 0.8342, 0.5885], ["Si", 0.999, 0.9988, 0.5851], ["Si", 0.1599, 0.3299, 0.5852], ["Si", 0.3266, 0.6661, 0.5849], ["Si", 0.3316, 0.1663, 0.5851], ["Si", 0.4935, 0.4967, 0.5872], ["Si", 0.6727, 0.8321, 0.586], ["Si", 0.4982, 0.0052, 0.5858], ["Si", 0.6685, 0.3324, 0.5844], ["Si", 0.8296, 0.661, 0.5858], ["Si", 0.8335, 0.1618, 0.5857], ["C", 0.1641, 0.6675, 0.5719], ["C", 0.3321, 0.0001, 0.5719], ["C", 0.1673, 0.168, 0.5719], ["C", 0.3295, 0.499, 0.5731], ["C", 0.5005, 0.8347, 0.5751], ["C", 0.5004, 0.334, 0.5733], ["C", 0.6624, 0.6613, 0.5729], ["C", 0.8323, 0.9969, 0.571], ["C", 0.6662, 0.1654, 0.5722], ["C", 0.8322, 0.498, 0.5712], ["C", 0.9981, 0.8295, 0.5737], ["C", 0.9976, 0.332, 0.5715], ["Si", 0.1657, 0.667, 0.5319], ["Si", 0.3328, 0.9996, 0.532], ["Si", 0.1668, 0.1671, 0.5318], ["Si", 0.3323, 0.4994, 0.5322], ["Si", 0.5003, 0.8341, 0.5327], ["Si", 0.5003, 0.3338, 0.5322], ["Si", 0.666, 0.6654, 0.5323], ["Si", 0.8332, 0.9993, 0.5316], ["Si", 0.6666, 0.1663, 0.5318], ["Si", 0.8334, 0.4997, 0.5314], ["Si", 0.9997, 0.8322, 0.5327], ["Si", 0.9996, 0.333, 0.5317], ["C", 0.1667, 0.5, 0.5185], ["C", 0.3333, 0.8333, 0.5185], ["C", 0.1667, 1.0, 0.5185], ["C", 0.3333, 0.3333, 0.5185], ["C", 0.5, 0.6667, 0.5185], ["C", 0.5, 0.1667, 0.5185], ["C", 0.6667, 0.5, 0.5185], ["C", 0.8333, 0.8333, 0.5185], ["C", 0.6667, 1.0, 0.5185], ["C", 0.8333, 0.3333, 0.5185], ["C", 0.0, 0.6667, 0.5185], ["C", 0.0, 0.1667, 0.5185], ["Si", 0.1667, 0.5, 0.4781], ["Si", 0.3333, 0.8333, 0.4781], ["Si", 0.1667, 1.0, 0.4781], ["Si", 0.3333, 0.3333, 0.4781], ["Si", 0.5, 0.6667, 0.4781], ["Si", 0.5, 0.1667, 0.4781], ["Si", 0.6667, 0.5, 0.4781], ["Si", 0.8333, 0.8333, 0.4781], ["Si", 0.6667, 1.0, 0.4781], ["Si", 0.8333, 0.3333, 0.4781], ["Si", 0.0, 0.6667, 0.4781], ["Si", 0.0, 0.1667, 0.4781], ["C", 0.1667, 0.6667, 0.4646], ["C", 0.3333, 0.0, 0.4646], ["C", 0.1667, 0.1667, 0.4646], ["C", 0.3333, 0.5, 0.4646], ["C", 0.5, 0.8333, 0.4646], ["C", 0.5, 0.3333, 0.4646], ["C", 0.6667, 0.6667, 0.4646], ["C", 0.8333, 0.0, 0.4646], ["C", 0.6667, 0.1667, 0.4646], ["C", 0.8333, 0.5, 0.4646], ["C", 0.0, 0.8333, 0.4646], ["C", 0.0, 0.3333, 0.4646], ["Si", 0.1667, 0.6667, 0.4242], ["Si", 0.3333, 0.0, 0.4242], ["Si", 0.1667, 0.1667, 0.4242], ["Si", 0.3333, 0.5, 0.4242], ["Si", 0.5, 0.8333, 0.4242], ["Si", 0.5, 0.3333, 0.4242], ["Si", 0.6667, 0.6667, 0.4242], ["Si", 0.8333, 0.0, 0.4242], ["Si", 0.6667, 0.1667, 0.4242], ["Si", 0.8333, 0.5, 0.4242], ["Si", 0.0, 0.8333, 0.4242], ["Si", 0.0, 0.3333, 0.4242], ["C", 1.0, 0.5, 0.4109], ["C", 0.1667, 0.8333, 0.4109], ["C", 0.0, 0.0, 0.4109], ["C", 0.1667, 0.3333, 0.4109], ["C", 0.3333, 0.6667, 0.4109], ["C", 0.3333, 0.1667, 0.4109], ["C", 0.5, 0.5, 0.4109], ["C", 0.6667, 0.8333, 0.4109], ["C", 0.5, 1.0, 0.4109], ["C", 0.6667, 0.3333, 0.4109], ["C", 0.8333, 0.6667, 0.4109], ["C", 0.8333, 0.1667, 0.4109], ["Si", 1.0, 0.5, 0.3704], ["Si", 0.1667, 0.8333, 0.3704], ["Si", 0.0, 0.0, 0.3704], ["Si", 0.1667, 0.3333, 0.3704], ["Si", 0.3333, 0.6667, 0.3704], ["Si", 0.3333, 0.1667, 0.3704], ["Si", 0.5, 0.5, 0.3704], ["Si", 0.6667, 0.8333, 0.3704], ["Si", 0.5, 1.0, 0.3704], ["Si", 0.6667, 0.3333, 0.3704], ["Si", 0.8333, 0.6667, 0.3704], ["Si", 0.8333, 0.1667, 0.3704], ["C", 0.1667, 0.6667, 0.357], ["C", 0.3333, 0.0, 0.357], ["C", 0.1667, 0.1667, 0.357], ["C", 0.3333, 0.5, 0.357], ["C", 0.5, 0.8333, 0.357], ["C", 0.5, 0.3333, 0.357], ["C", 0.6667, 0.6667, 0.357], ["C", 0.8333, 0.0, 0.357], ["C", 0.6667, 0.1667, 0.357], ["C", 0.8333, 0.5, 0.357], ["C", 0.0, 0.8333, 0.357], ["C", 0.0, 0.3333, 0.357], ["H", 0.1667, 0.6667, 0.3341], ["H", 0.3333, 0.0, 0.3341], ["H", 0.1667, 0.1667, 0.3341], ["H", 0.3333, 0.5, 0.3341], ["H", 0.5, 0.8333, 0.3341], ["H", 0.5, 0.3333, 0.3341], ["H", 0.6667, 0.6667, 0.3341], ["H", 0.8333, 0.0, 0.3341], ["H", 0.6667, 0.1667, 0.3341], ["H", 0.8333, 0.5, 0.3341], ["H", 0.0, 0.8333, 0.3341], ["H", 0.0, 0.3333, 0.3341], ["Si", 0.0075, 0.5004, 0.9999], ["Si", 0.163, 0.8299, 0.9984], ["Si", 0.0032, 0.9998, 0.0], ["Si", 0.1699, 0.3363, 0.0024], ["Si", 0.3352, 0.6694, 0.0027], ["Si", 0.3366, 0.1692, 0.0006], ["Si", 0.5008, 0.5004, 0.0007], ["Si", 0.6611, 0.8328, 0.0004], ["Si", 0.4966, 0.9989, 0.9976], ["Si", 0.6723, 0.3375, 0.9971], ["Si", 0.8314, 0.669, 0.0001], ["Si", 0.8378, 0.1642, 0.0], ["C", 0.1672, 0.6684, 0.0141], ["C", 0.3318, 0.9996, 0.0122], ["C", 0.1683, 0.1676, 0.0131], ["C", 0.3361, 0.5014, 0.0148], ["C", 0.5001, 0.8376, 0.0143], ["C", 0.504, 0.3343, 0.013], ["C", 0.6645, 0.6679, 0.014], ["C", 0.8338, 0.9959, 0.0131], ["C", 0.6677, 0.1673, 0.0107], ["C", 0.8378, 0.502, 0.0118], ["C", 0.0001, 0.8335, 0.0131], ["C", 0.0009, 0.3324, 0.0143], ["Si", 0.1662, 0.6673, 0.054], ["Si", 0.3332, 0.9994, 0.0532], ["Si", 0.1666, 0.1664, 0.054], ["Si", 0.3343, 0.5004, 0.0546], ["Si", 0.5, 0.8346, 0.0542], ["Si", 0.5013, 0.3334, 0.0535], ["Si", 0.666, 0.6671, 0.054], ["Si", 0.8332, 0.9984, 0.0537], ["Si", 0.6663, 0.167, 0.0526], ["Si", 0.8343, 0.5001, 0.0531], ["Si", 0.9997, 0.833, 0.0536], ["Si", 0.9998, 0.3333, 0.0541], ["C", 0.1667, 0.5, 0.0672], ["C", 0.3333, 0.8333, 0.0672], ["C", 0.1667, 1.0, 0.0672], ["C", 0.3333, 0.3333, 0.0672], ["C", 0.5, 0.6667, 0.0672], ["C", 0.5, 0.1667, 0.0672], ["C", 0.6667, 0.5, 0.0672], ["C", 0.8333, 0.8333, 0.0672], ["C", 0.6667, 1.0, 0.0672], ["C", 0.8333, 0.3333, 0.0672], ["C", 0.0, 0.6667, 0.0672], ["C", 0.0, 0.1667, 0.0672], ["Si", 0.1667, 0.5, 0.1076], ["Si", 0.3333, 0.8333, 0.1076], ["Si", 0.1667, 1.0, 0.1076], ["Si", 0.3333, 0.3333, 0.1076], ["Si", 0.5, 0.6667, 0.1076], ["Si", 0.5, 0.1667, 0.1076], ["Si", 0.6667, 0.5, 0.1076], ["Si", 0.8333, 0.8333, 0.1076], ["Si", 0.6667, 1.0, 0.1076], ["Si", 0.8333, 0.3333, 0.1076], ["Si", 0.0, 0.6667, 0.1076], ["Si", 0.0, 0.1667, 0.1076], ["C", 0.1667, 0.6667, 0.1211], ["C", 0.3333, 0.0, 0.1211], ["C", 0.1667, 0.1667, 0.1211], ["C", 0.3333, 0.5, 0.1211], ["C", 0.5, 0.8333, 0.1211], ["C", 0.5, 0.3333, 0.1211], ["C", 0.6667, 0.6667, 0.1211], ["C", 0.8333, 0.0, 0.1211], ["C", 0.6667, 0.1667, 0.1211], ["C", 0.8333, 0.5, 0.1211], ["C", 0.0, 0.8333, 0.1211], ["C", 0.0, 0.3333, 0.1211], ["Si", 0.1667, 0.6667, 0.1614], ["Si", 0.3333, 0.0, 0.1614], ["Si", 0.1667, 0.1667, 0.1614], ["Si", 0.3333, 0.5, 0.1614], ["Si", 0.5, 0.8333, 0.1614], ["Si", 0.5, 0.3333, 0.1614], ["Si", 0.6667, 0.6667, 0.1614], ["Si", 0.8333, 0.0, 0.1614], ["Si", 0.6667, 0.1667, 0.1614], ["Si", 0.8333, 0.5, 0.1614], ["Si", 0.0, 0.8333, 0.1614], ["Si", 0.0, 0.3333, 0.1614], ["C", 1.0, 0.5, 0.1748], ["C", 0.1667, 0.8333, 0.1748], ["C", 0.0, 0.0, 0.1748], ["C", 0.1667, 0.3333, 0.1748], ["C", 0.3333, 0.6667, 0.1748], ["C", 0.3333, 0.1667, 0.1748], ["C", 0.5, 0.5, 0.1748], ["C", 0.6667, 0.8333, 0.1748], ["C", 0.5, 1.0, 0.1748], ["C", 0.6667, 0.3333, 0.1748], ["C", 0.8333, 0.6667, 0.1748], ["C", 0.8333, 0.1667, 0.1748], ["Si", 1.0, 0.5, 0.2153], ["Si", 0.1667, 0.8333, 0.2153], ["Si", 0.0, 0.0, 0.2153], ["Si", 0.1667, 0.3333, 0.2153], ["Si", 0.3333, 0.6667, 0.2153], ["Si", 0.3333, 0.1667, 0.2153], ["Si", 0.5, 0.5, 0.2153], ["Si", 0.6667, 0.8333, 0.2153], ["Si", 0.5, 1.0, 0.2153], ["Si", 0.6667, 0.3333, 0.2153], ["Si", 0.8333, 0.6667, 0.2153], ["Si", 0.8333, 0.1667, 0.2153], ["C", 0.1667, 0.6667, 0.2287], ["C", 0.3333, 0.0, 0.2287], ["C", 0.1667, 0.1667, 0.2287], ["C", 0.3333, 0.5, 0.2287], ["C", 0.5, 0.8333, 0.2287], ["C", 0.5, 0.3333, 0.2287], ["C", 0.6667, 0.6667, 0.2287], ["C", 0.8333, 0.0, 0.2287], ["C", 0.6667, 0.1667, 0.2287], ["C", 0.8333, 0.5, 0.2287], ["C", 0.0, 0.8333, 0.2287], ["C", 0.0, 0.3333, 0.2287], ["H", 0.1667, 0.6667, 0.2516], ["H", 0.3333, 0.0, 0.2516], ["H", 0.1667, 0.1667, 0.2516], ["H", 0.3333, 0.5, 0.2516], ["H", 0.5, 0.8333, 0.2516], ["H", 0.5, 0.3333, 0.2516], ["H", 0.6667, 0.6667, 0.2516], ["H", 0.8333, 0.0, 0.2516], ["H", 0.6667, 0.1667, 0.2516], ["H", 0.8333, 0.5, 0.2516], ["H", 0.0, 0.8333, 0.2516], ["H", 0.0, 0.3333, 0.2516], ["N", 0.6737, 0.5558, 0.9134], ["O", 0.596, 0.6459, 0.665], ["Al", 0.8875, 0.8349, 0.9427], ["O", 0.4302, 0.3662, 0.6754], ["Si", 0.6603, 0.5994, 0.8785], ["N", 0.8062, 0.6704, 0.9639], ["N", 0.8363, 0.3797, 0.7238], ["Al", 0.2413, 0.1171, 0.8869], ["O", 0.2163, 0.7461, 0.9083], ["N", 0.2637, 0.7445, 0.6781], ["Si", 0.4195, 0.3378, 0.7098], ["N", 0.7787, 0.9381, 0.6749], ["O", 0.7953, 0.5497, 0.8689], ["Si", 0.3284, 0.0197, 0.6357], ["Si", 0.4094, 0.9655, 0.7943], ["Al", 0.1209, 0.4608, 0.6408], ["O", 0.028, 0.4304, 0.6773], ["O", 0.8534, 0.4486, 0.9145], ["N", 0.4369, 0.8339, 0.8009], ["Al", 0.0949, 0.2151, 0.709], ["O", 0.0052, 0.018, 0.6186], ["Al", 0.865, 0.111, 0.9319], ["N", 0.1044, 0.2244, 0.8136], ["O", 0.1738, 0.4126, 0.7207], ["O", 0.0283, 0.5335, 0.8588], ["N", 0.4766, 0.9763, 0.96], ["N", 0.9601, 0.7713, 0.9109], ["Si", 0.1826, 0.8233, 0.76], ["O", 0.7452, 0.7668, 0.871], ["O", 0.9356, 0.8958, 0.7137], ["O", 0.0206, 0.0003, 0.9635], ["O", 0.3343, 0.1717, 0.9648], ["O", 0.5193, 0.8371, 0.652], ["O", 0.1344, 0.3235, 0.6212], ["Si", 0.8987, 0.2801, 0.7418], ["O", 0.4549, 0.491, 0.7259], ["O", 0.3106, 0.0112, 0.6695], ["N", 0.1893, 0.4944, 0.817], ["O", 0.9921, 0.8537, 0.6624], ["O", 0.3095, 0.6372, 0.8682], ["Si", 0.8508, 0.363, 0.6865], ["O", 0.518, 0.1411, 0.7947], ["Al", 0.9887, 0.1447, 0.6383], ["Al", 0.6866, 0.1653, 0.6381], ["O", 0.3369, 0.1608, 0.6201], ["O", 0.8151, 0.6221, 0.6205], ["O", 0.5125, 0.4978, 0.9654], ["Al", 0.3942, 0.852, 0.7105], ["N", 0.0589, 0.0469, 0.8698], ["Si", 0.0109, 0.3247, 0.8063], ["N", 0.3389, 0.6657, 0.966], ["Al", 0.144, 0.8315, 0.9265], ["O", 0.0459, 0.4967, 0.9654], ["Si", 0.354, 0.7114, 0.6526], ["Si", 0.7431, 0.055, 0.6961], ["O", 0.47, 0.7769, 0.9166], ["Al", 0.9063, 0.8959, 0.8869], ["Si", 0.4463, 0.499, 0.6561], ["Si", 0.6589, 0.5188, 0.9497], ["O", 0.3275, 0.5176, 0.7718], ["O", 0.0432, 0.7209, 0.7023], ["Al", 0.8501, 0.4384, 0.8455], ["N", 0.2016, 0.8552, 0.6241], ["Al", 0.2746, 0.3822, 0.7993], ["O", 0.8809, 0.3141, 0.8266], ["Si", 0.1636, 0.5053, 0.8532], ["O", 0.1441, 0.8176, 0.964], ["Al", 0.4781, 0.3541, 0.8417], ["Si", 0.5749, 0.3122, 0.7956], ["Si", 0.4817, 0.8195, 0.9506], ["Si", 0.1746, 0.3392, 0.9032], ["Si", 0.9496, 0.9541, 0.6803], ["N", 0.9912, 0.5003, 0.6221], ["O", 0.5611, 0.3282, 0.72], ["N", 0.7385, 0.1911, 0.6757], ["Si", 0.8389, 0.4958, 0.6341], ["O", 0.2955, 0.6503, 0.6199], ["O", 0.6474, 0.3646, 0.8287], ["O", 0.053, 0.2058, 0.9235], ["N", 0.2209, 0.5015, 0.9181], ["Si", 0.3322, 0.5223, 0.7368], ["O", 0.1913, 0.3582, 0.9671], ["Al", 0.418, 0.0945, 0.939], ["N", 0.0539, 0.1373, 0.674], ["O", 0.8419, 0.94, 0.9197], ["Si", 0.8494, 0.5898, 0.9042], ["N", 0.8927, 0.1541, 0.7198], ["O", 0.548, 0.2168, 0.9145], ["O", 0.6954, 0.3356, 0.621], ["O", 0.3467, 0.6681, 0.7233], ["O", 0.4379, 0.352, 0.8035], ["O", 0.5823, 0.9588, 0.71], ["O", 0.8586, 0.1549, 0.9667], ["O", 0.3113, 0.2112, 0.8531], ["Si", 0.1964, 0.5073, 0.9535], ["O", 0.2595, 0.2209, 0.7206], ["Al", 0.1855, 0.1495, 0.941], ["O", 0.1625, 0.6695, 0.7703], ["Si", 0.7129, 0.2942, 0.9274], ["N", 0.8313, 0.1527, 0.6217], ["O", 0.6793, 0.4025, 0.7701], ["O", 0.4675, 0.4807, 0.622], ["O", 0.7664, 0.1834, 0.9182], ["N", 0.1404, 0.3416, 0.8678], ["Si", 0.1268, 0.1932, 0.8482], ["Al", 0.1413, 0.8283, 0.6702], ["Al", 0.1988, 0.5595, 0.6952], ["O", 0.7853, 0.6062, 0.7292], ["O", 0.8131, 0.4719, 0.6682], ["O", 0.6977, 0.8198, 0.6199], ["N", 0.2414, 0.0254, 0.9193], ["O", 0.5019, 0.0462, 0.6223], ["N", 0.3053, 0.5341, 0.6637], ["N", 0.677, 0.363, 0.9596], ["Al", 0.2854, 0.6573, 0.7923], ["O", 0.6336, 0.8352, 0.965], ["N", 0.9731, 0.3205, 0.7725], ["Si", 0.6576, 0.81, 0.6533], ["O", 0.2898, 0.2804, 0.9091], ["Si", 0.7168, 0.4355, 0.7352], ["Si", 0.945, 0.7538, 0.7235], ["Si", 0.3094, 0.6719, 0.9019], ["O", 0.3064, 0.8991, 0.7357], ["O", 0.5169, 0.5031, 0.861], ["O", 0.0243, 0.8016, 0.7545], ["O", 0.252, 0.9433, 0.7869]]}, "definitions": "The barrier for holes is the channel's valence edge less the insulator's, and that for electrons is the insulator's conduction edge less the channel's. By our own rule, the glass's valence edge passes over one filled level for every 20 anions, which in oxides usually puts it 0.2 to 0.7 eV under the highest, and with nitrogen can put it further. Its conduction edge passes over up to as many empty levels that are spread over fewer than ten atoms.", "run_times": ["r²SCAN and HSE06 on the channel's crystal (8 atoms): 8 s on 16 vCPUs (Intel Xeon).", "melt, quench and vibrations of the glass with PET-MAD, 6 runs (123 atoms): 1,863 to 3,898 s each on 4 vCPUs (AMD EPYC).", "r²SCAN relaxation of the glass in the DFT code, 6 runs (123 atoms): 107 to 436 s each on 16 vCPUs (AMD EPYC, Intel Xeon).", "levels of the glass in the DFT code, once with HSE06 and twice with dielectric-dependent PBE0, 6 runs (123 atoms): 166 to 406 s each on 16 vCPUs (AMD EPYC, Intel Xeon).", "melt and quench of the insulator on the channel with PET-MAD, 10 runs (294 atoms): 638 to 1,647 s each on 16 vCPUs (AMD EPYC, Intel Xeon).", "r²SCAN relaxation of the stack in the DFT code, 10 runs (390 atoms): 145 to 636 s each on 16 vCPUs (AMD EPYC, Intel Xeon)."]}